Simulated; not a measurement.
{"formula": "BaAg2Ga", "space_group": "R-3m", "property": "orbital make-up of the electronic states", "method": {"name": "r²SCAN, with Löwdin's projections of the states", "program": "our DFT code", "known_error": "In our tests on 61 crystals, our DFT code and VASP agreed within 0.05 eV on a centre and 1 point on a share nine times in ten, but another choice of orbitals often changes a share by 10 to 60% of itself, and typically moves a centre by 0.1 eV, or by 0.3 for an early metal's d and 0.7 for a metal's p."}, "notes": ["Our DFT code projects the states on free atoms' orbitals, made orthogonal by Löwdin's method, and our own script averages over energy, so counts and shares are approximate.", "A shell's centre is the mean energy of the middle 80% of its filled states, over all its element's atoms, and its marks are the means around their 10% and 90% points. Its count includes its share of the bonds, so a formally empty shell has one too.", "Energies are from the Fermi level, and states are counted down to −12 eV, or −17 for Ba 5p, Ga 4s and Ga 4p. A shell may have gaps between its marks, so its centre is a mean and needn't be a level. Weight in a distant band can pull a mark far out, and the centre too.", "Densities of states are of both spins, and are converged to about 5%, except beside narrow peaks and in dips. Those at the Fermi level are averaged over about 0.1 eV, so beside a steep edge they take in its tail.", "The rest of the states lies in shells that aren't named, such as most elements' outer s, or in no orbital, as between the atoms. Most metals' empty p shells aren't projected on, so their neighbours' counts and shares take in part of that weight.", "The empty d shell of Ba is projected on for the shares, and not for the counts.", "The d shell of Ba is wide enough to take in part of the neighbours' states, so its weight at the Fermi level can be too high.", "These states are calculated without spin–orbit coupling, which would split Ba 5p."], "structure": {"cell": {"a": 4.618, "c": 17.262}, "sites": [["Ba", "3a", 0, 0, 0], ["Ag", "6c", 0, 0, 0.1955], ["Ga", "3b", 0, 0, 0.5]], "relaxed_in": "r²SCAN", "starting_structure": "a calculated one from the Alexandria database"}, "values": {"filled_shells": {"Ba 5p": {"electrons_per_atom": 6.0, "centre_eV": -14.21, "lower_mark_eV": -14.3, "upper_mark_eV": -14.1}, "Ag 4d": {"electrons_per_atom": 9.8, "centre_eV": -5.09, "lower_mark_eV": -5.9, "upper_mark_eV": -4.3}, "Ga 4s": {"electrons_per_atom": 1.5, "centre_eV": -6.33, "lower_mark_eV": -7.9, "upper_mark_eV": -1.8}, "Ga 4p": {"electrons_per_atom": 3.0, "centre_eV": -2.07, "lower_mark_eV": -5.8, "upper_mark_eV": -0.2}}, "states_at_the_fermi_level_per_eV_per_atom": 0.51, "mean_states_per_eV_per_atom_in_ranges_from_the_fermi_level": {"−1.5 to 0 eV": 0.45, "−0.3 to 0 eV": 0.65, "0 to 0.3 eV": 0.44, "0 to 1.5 eV": 0.58}, "shares_at_the_fermi_level_percent": {"Ga 4p": 46, "Ba 5d": 30, "Ag 4d": 7, "Ga 4s": 2, "the rest": 14}, "states_at_the_fermi_level_per_eV_per_atom_of_its_element": {"Ba 5d": 0.62, "Ag 4d": 0.075, "Ga 4s": 0.047, "Ga 4p": 0.94}}, "ground_state": {"method": "r²SCAN", "program": "our DFT code", "energy_above_hull_meV_per_atom": 67, "magnetic_order": "none"}, "notes_on_the_results": {"notes": ["Within 1.5 eV of the Fermi level the density of states, per eV and atom and averaged over about 0.1 eV, is highest (0.87) at +1.30 eV. Within 1.5 eV of the Fermi level it is lowest (0.30) at the lower end of that range."]}, "run_times": {"this_property": ["Our DFT code, r²SCAN single point with density of states, 2 runs (4 atoms, 9×9×9 k-mesh, 17×17×17 k-mesh for the density of states): 13 to 20 s each on 16 vCPUs (Intel Xeon).", "Of these, the runs added for the analysis of the shells (methods run: r²SCAN) used 5.3 vCPU-minutes.", "Of these, the runs added for the analysis of the Fermi level (methods run: r²SCAN) used 3.5 vCPU-minutes.", "A calculation may also rest on runs that weren't added for it."]}}